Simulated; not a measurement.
{"formula": "BaGa(BO3)F2", "space_group": "P6_3/m", "property": "point defect", "of": {"defect": "Mg on Ga's site"}, "method": {"name": "HSE06 supercell at one k-point, with the atoms held where r²SCAN left them after a search in PBEsol, and corrected for its size", "program": "VASP 6.6.1, with our DFT code for the band gap and the permittivities, and pydefect 0.10.1 for the correction", "known_error": "Only two deep acceptors' levels were checked, which were 0.06 and 0.13 eV deeper than measured; it binds localised holes less deeply than our study in r²SCAN, by up to 2 eV in the widest gaps."}, "notes": ["Charges from +1 to −1 were calculated, in a supercell of 64 atoms whose images lie 9.6 Å apart. There, at one mean-value k-point, away from Γ, VASP relaxed six defect structures with PBEsol, and then, with r²SCAN, the best at each charge that the defect held. A relaxation stops, often at its first step in the second functional, once it is predicted to gain under 4 meV more in the first or 8 meV in the second, and that gain is counted. One that runs out of steps may have up to 50 meV left. The size correction (after Kumagai and Oba) uses a static permittivity of 9.4 to 10.1 by axis.", "Only the nearest neighbours are listed, so longer bonds may be left out.", "The remaining notes are on the crystal's structure and ground state.", "The gap in r²SCAN is typically 20 to 30% too narrow, by our tests."], "caution": "Some of these results are doubtful; see the notes after them.", "values": {"host_band_gap_eV": 7.21, "stable_charges": [0, -1], "further_charges_may_be_stable": true, "transition_levels": [{"charges": "0/-1", "above_valence_band_eV": 1.17, "below_conduction_band_eV": 6.04}]}, "structure": {"cell": {"a": 4.894, "c": 9.579}, "sites": [["Ba", "2b", 0, 0, 0], ["Ga", "2c", "1/3", "2/3", 0.25], ["B", "2d", "2/3", "1/3", 0.25], ["O", "6h", 0.3753, 0.0652, 0.25], ["F", "4f", "1/3", "2/3", 0.0457]], "relaxed_in": "r²SCAN", "starting_structure": "a measured one from the Crystallography Open Database"}, "ground_state": {"method": "r²SCAN", "program": "our DFT code", "energy_above_hull_meV_per_atom": 0, "magnetic_order": "none"}, "notes_on_the_results": {"notes": ["VASP then ran HSE06 on two of the defect's structures and on the perfect cell, with the atoms held. Those are the states that were stable in r²SCAN or might become so, and the hybrid hasn't tested any other charge. The valence-band top is the perfect cell's highest level, moved by r²SCAN's step from its k-point to the true top, and the gap of 7.2 eV is HSE06's by our DFT code.", "As the Fermi level rises through the gap, the defect's charge goes from 0 to −1. (0/−1) lies 1.17 eV above the valence-band top and 6.04 eV below the conduction-band bottom. No positive state was found to be stable in the gap (but no starting structure put a second hole into the first one's distortion).", "Counting from the valence-band top, the study from r²SCAN's energies, in the same gap, has (0/−1) at 2.13 eV. That study's energy at a charge of 0 isn't plain r²SCAN's, whose self-interaction tends to spread a carrier. The trapped hole's energy is taken from its orbital, as calculated in the same structure without that carrier.", "At a charge of −1, it has 3 O at 1.96 Å and 2 F at 2.00 Å, where Ga had 3 O at 1.86 Å and 2 F at 1.96 Å. At a charge of 0, with one unpaired electron and 63% of the atoms' spin on one O, it has 3 O at 1.93 to 2.11 Å and 2 F at 1.94 Å, where Ga had 3 O at 1.86 Å and 2 F at 1.96 Å.", "With self-interaction taken out, the study in r²SCAN traps a hole 2.13 eV from the valence-band top, at a charge of 0. Methods can differ by half an eV or more on such a carrier, even on one structure.", "HSE06 often makes so wide a gap too narrow, by a few tenths of an eV or, in the widest, by over 2 eV, so levels may lie further from one edge or both than is given, and one just inside the true gap may be missed."]}, "run_times": {"this_property": ["Our DFT code, r²SCAN single point (16 atoms, 75 k-points): 12 s on 4 vCPUs (AMD EPYC).", "Our DFT code, HSE06 single point with band energies (16 atoms, 32 k-points, bands at 1 k-point): 29 s on 16 vCPUs (AMD EPYC).", "Our DFT code, r²SCAN single point with band energies (16 atoms, 108 k-points, bands at 4 k-points): 19 s on 4 vCPUs (Intel Xeon).", "Our DFT code, r²SCAN DFPT Γ-point phonons, permittivity and Born charges with their ground state (16 atoms, 75 k-points, further k-points of its own for the field's response): 20 s on 16 vCPUs (AMD EPYC).", "pydefect, finite-size charge corrections, 12 runs: 2 to 3 s each on 4 vCPUs, summing to 28 s.", "Its runs, timed or not, include those on the perfect crystal, and the semilocal search for the defect's structures."]}}